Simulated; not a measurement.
{"film": "amorphous In–Zn oxide (In:Zn = 1:5)", "defect": "an oxygen vacancy", "method": "Plane-wave PAW DFT in VASP 6.6.1, with the potentials In_d, Ga_d_GW, Zn, O and H, at 450 eV, in a periodic amorphous cell of about 72 metal atoms, made self-consistent at the one k-point (¼, ¼, ¼). Each run begins with a rough one in PBEsol, which in a charged cell gives a BRMIX warning, as it starts from neutral atoms. Every run is a single point at a structure that r²SCAN relaxed in our DFT code, in a cell that a learned potential had quenched. A defect's structure is a minimum from a search about one site. It needn't be the lowest there, nor its charge the stable one. The cell has one defect for about 100 O, and a uniform background cancels any charge. Its O are matched to the perfect film's by the least movement, which also names any vacant site, and a distance from the defect is from the nearest of that site and its H. r²SCAN and LAK are meta-GGAs, and HSE06 is a screened hybrid. A shift is a core electron's binding energy, as XPS sees it, less its element's mean in the perfect cell. An initial-state shift has no hole, and is that of the depth of r²SCAN's 1s level, for the metals too. A shift with the hole comes from the cost in total energy of taking an electron from one atom's O 1s, In 3d, Ga 2p or Zn 2p shell and out of the cell, while the valence electrons relax, without spin, and the atoms and the other core electrons are held. That cost less the 1s level's depth is set against its mean over eight O, or two atoms of that metal, drawn at random from the perfect cell, and the difference is added to the initial-state shift. A defect's cell is aligned with the perfect one on the levels of the half of the atoms that lie furthest from the defect. The atoms described are any hydroxyl's O, the nearest metal to any H on metal and, where electrons are trapped, the nearby metal or pair of metals whose spheres gain most s electrons in r²SCAN. Beside an H, those must also match the metals that hold the electrons in our DFT code. If that leaves no O or no metal, the most changed one is added, which is that within 4 Å whose 1s level the defect moves most, up or down. In, Ga and Zn count as bonded to O within 2.65, 2.35 and 2.5 Å, and to H within 2.45, 2.2 and 2.25, and H to O within 1.3.", "film's_making": "The film is modelled by 6 cubic, periodic and stoichiometric cells of 150 atoms, with no surface and no hydrogen of their own. A learned potential cooled each from a melt, at 30 K/ps from 1,900 to 700 K, at no pressure. Most compositions were cooled more slowly, but those like this one then tend to crystallise. 2 more of this film's cells were dropped for beginning to crystallise. r²SCAN relaxed the cells to zero pressure, though a cube keeps a shear stress of about 1 GPa, and aged them: it put a vacancy (neutral, and +2) or a proton at each O, or a hydride beside each metal atom, relaxed, undid that and relaxed again, and kept any form that was over 0.04 eV lower with no O–O or metal–metal bond. A wider search can still find lower ones. A sputtered or ALD film isn't made so, and its structure may differ.", "known_errors": "An initial-state shift can have the wrong sign beside a defect: in our first 450 or so defects, r²SCAN's hole added 0.4 to 1.0 eV at a hydroxyl, and took 0.3 to 1.0 eV from a metal with trapped electrons, 0.2 ± 0.1 from a hydride's metal and 0.1 ± 0.2 from an O beside a vacancy. Beside a charged defect that was alone, with no free carriers, the shifts would be roughly 0.2 eV higher for each positive charge and lower for each negative one, which can be 100% of them, and that isn't added. The few drawn atoms leave the zero of the shifts with a hole unsure by about 0.04 eV, or 8% of a shift of 0.5 eV. In five defects' cells, a cutoff of 600 eV or four k-points moved r²SCAN's shifts by at most 0.01 eV, or 2% of their mean size. Between gases, such shifts were within about 5% of those of PySCF with all electrons, though each metal had only two or three gases. No larger cell was tried, and no second code has repeated a film.", "lab_check": "Against hydroxyls' measured O 1s shifts in eight crystalline hydroxides and oxyhydroxides, r²SCAN's were 14% (0.16 eV) off on average, mostly too small, which passes our bar of 25%. LAK's and HSE06's were 12% off. In amorphous InGaZnO₄, ZnGa₂O₄ and ZnAl₂O₄, seven separations of O 1s from a metal's line, less the same in that metal's own oxide, were 92% (0.23 eV) off in r²SCAN, which misses that bar, though the sources themselves scatter by 0.1 to 0.3 eV. The shifts of metal–metal bonds in GaSe and InSe had the right sign and were 33% too small, but are too few for a test. No shift at a vacancy or a hydride was checked.", "series": "XPS shifts: oxygen vacancies in amorphous In–Zn oxide (In:Zn = 1:5)", "cell": {"name": "cell 5, site 104", "atoms_with_no_defect": "In12 Zn60 O78", "side_Å": 12.18, "film's_density_g/cm³": 5.92}, "charge": "+2", "metals_about_the_vacant_site_in_the_perfect_film": "In2Zn2", "atoms_within_4_Å_of_the_defect_or_described_below,_by_their_numbers_in_this_cell,_xyz_in_Å": "the vacant site: 0.00 0.00 0.00; Zn 16: 0.96 -1.12 1.79; Zn 60: -0.27 0.36 -2.36; O 114: -1.71 -0.65 -1.56; In 10: -2.39 0.33 0.18; O 92: -1.28 2.07 0.15; In 8: 1.04 2.44 -0.28; O 90: 1.69 -0.27 -2.14; Zn 37: 2.71 -0.91 -0.59; In 0: -1.12 -2.65 -0.59; O 72: 0.88 2.15 1.83; O 80: 0.24 -2.76 1.04; O 134: 2.65 -0.55 1.36; O 117: -0.45 -0.84 3.01; O 118: 0.02 2.28 -2.23; O 85: -2.48 -1.86 0.80; Zn 55: 0.03 1.13 3.31; O 96: -2.91 0.62 2.19; O 141: 2.97 2.11 -1.04; Zn 48: -0.88 3.32 1.70; O 125: -0.45 -2.98 -2.53; O 110: 2.55 -2.92 -0.77; Zn 26: -1.08 -2.82 2.59", "atoms": [{"line": "O 1s of atom 114", "is": "the most changed O within 4 Å", "neighbours_(and_how_many_O_each_metal_has)": "Zn at 1.94 Å (4 O), Zn at 2.02 Å (4 O), In at 2.11 Å (5 O), In at 2.31 Å (5 O)", "from_the_defect_Å": 2.4, "in_the_perfect_film": "Zn at 1.91 Å (4 O), Zn at 1.99 Å (5 O), In at 2.16 Å (6 O), In at 2.28 Å (5 O)", "moved_from_there_Å": 0.24, "initial-state_shift_in_r²SCAN_eV": 0.57, "of_which_the_change_from_the_perfect_film_eV": 0.78, "shift_with_the_hole_eV": {"r²SCAN": 0.47, "LAK": 0.49, "HSE06": 0.52}}, {"line": "Zn 2p of atom 16", "is": "the most changed metal within 4 Å", "neighbours": "O at 1.83, 1.89 and 1.94 Å; nearest metal Zn at 2.65 Å", "from_the_defect_Å": 2.32, "in_the_perfect_film": "O at 1.92, 1.95, 1.98 and 2.00 Å; nearest metal Zn at 2.82 Å", "moved_from_there_Å": 0.35, "initial-state_shift_in_r²SCAN_eV": 0.89, "of_which_the_change_from_the_perfect_film_eV": 1.18, "shift_with_the_hole_eV": {"r²SCAN": 0.54, "LAK": 0.53, "HSE06": 0.56}}], "other_atoms_within_4_Å": {"columns": "the atom (and its neighbours), its distance from the defect in Å, its initial-state shift in r²SCAN, and the change in that from the perfect film, in eV", "rows": ["Zn 60 (4 O, was 5 O) 2.40 0.12 0.55", "In 10 (5 O, was 6 O) 2.42 -0.23 0.19", "O 92 (In3Zn) 2.44 -0.15 0.08", "In 8 (5 O, was 6 O) 2.67 0.49 0.62", "O 90 (Zn4) 2.75 0.39 0.51", "Zn 37 (4 O) 2.92 0.09 0.15", "In 0 (5 O) 2.94 0.36 0.10", "O 72 (InZn3) 2.96 0.03 0.20", "O 80 (InZn3) 2.96 0.31 0.30", "O 134 (Zn4) 3.02 -0.03 0.39", "O 117 (Zn4) 3.16 0.01 0.37", "O 118 (In2Zn2) 3.19 0.29 0.23", "O 85 (In2Zn3, was In2Zn2) 3.20 0.14 0.32", "Zn 55 (4 O) 3.50 0.11 0.17", "O 96 (In2Zn2) 3.70 -0.22 0.11", "O 141 (InZn3, was InZn2) 3.79 0.44 0.52", "Zn 48 (5 O, was 4 O) 3.83 -0.11 -0.21", "O 125 (InZn3) 3.94 0.10 0.03", "O 110 (Zn4) 3.95 0.12 0.05", "Zn 26 (5 O, was 4 O) 3.97 0.48 -0.01"]}, "initial-state_shifts_in_r²SCAN_of_the_cell's_77_O": {"mean_change_from_the_perfect_film_of_the_13_within_4_Å_eV": 0.3, "greatest_eV": {"here": 0.91, "at_the_same_sites_in_the_perfect_film": 0.9}, "number_over_+0.8_eV": {"here": 1, "at_the_same_sites_in_the_perfect_film": 1}}, "rough_addition_to_the_shifts_beside_the_defect_if_it_were_alone,_with_no_background_or_free_carriers,_as_a_point_charge_in_the_film's_calculated_static_permittivity_eV": 0.45, "mean_seconds_for_one_hole_on_16_vCPUs,_with_the_last_two_starting_from_r²SCAN's_orbitals": {"the start in PBEsol": 133, "r²SCAN": 224, "LAK": 286, "HSE06": 1712}, "run_times": ["r²SCAN ground state, with core levels and field gradients, in VASP, 2 runs (149 to 150 atoms): 380 to 432 s each on 16 vCPUs (AMD EPYC, Intel Xeon).", "single points with a core hole in r²SCAN, then LAK, then HSE06, in VASP, 2 runs (149 atoms): 2,139 to 2,573 s each on 16 vCPUs (AMD EPYC).", "LAK ground state, with core levels and field gradients, in VASP (149 atoms): 414 s on 16 vCPUs (Intel Xeon).", "HSE06 ground state, with core levels and field gradients, in VASP (149 atoms): 1,819 s on 16 vCPUs (Intel Xeon)."]}